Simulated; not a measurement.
{"formula": "Pt6Cu5Si", "space_group": "Cmmm", "property": "relaxed structure and formation energy", "method": {"name": "r²SCAN", "program": "our DFT code", "known_error": "On alloys and other crystals with few anions or none in our tests, it missed measured formation enthalpies by 0.05 eV per atom and volumes by 1.5% on average. Its competing phases and elements may have used any of our builds. Put on one zero, their energies agreed within 0.13 meV per atom in nine of ten, but about one magnetic run in fifty ended in another state."}, "notes": ["A learned potential took the relaxation's first steps, and DFT finished it. No distortion of lower symmetry was looked for, except any that an order of spins or orbitals brings, so the crystal may be unstable against one.", "The values with spin–orbit coupling rest on a further run, with no atom moved. All the others leave it out. In our tests on six compounds, our DFT code and VASP differed by 0.01 eV per atom on average in the coupling's effect on the formation energy.", "The hull is built from a list of measured and predicted phases of these elements, in the same method. Most of those were relaxed by a learned potential and then loosely by DFT, which in a few left the potential's cell as it was.", "In our tests the cohesive energies of 22 transition metals missed by 0.4 eV per atom on average, and a compound carries its elements' errors in proportion.", "The states at the Fermi level are averaged over about 0.1 eV.", "A label such as Pt1 counts that element's sites, in the structure's order.", "The formation energy is relative to fcc Pt, fcc Cu and diamond Si."], "structure": {"cell": {"a": 3.976, "b": 11.93, "c": 6.788}, "sites": [["Pt", "4k", 0, 0, 0.2721], ["Pt", "8n", 0, 0.3369, 0.252], ["Cu", "2b", 0.5, 0, 0], ["Cu", "4i", 0, 0.1645, 0], ["Cu", "4j", 0, 0.1761, 0.5], ["Si", "2c", 0.5, 0, 0.5]], "relaxed_in": "r²SCAN", "before_relaxation": {"source": "a calculated one from the Alexandria database", "space_group": "Cmmm", "cell": {"a": 4.036, "b": 12.06, "c": 6.822}, "sites": [["Pt", "4k", 0, 0, 0.2722], ["Pt", "8n", 0, 0.3374, 0.2524], ["Cu", "2b", 0.5, 0, 0], ["Cu", "4i", 0, 0.1646, 0], ["Cu", "4j", 0, 0.1764, 0.5], ["Si", "2c", 0.5, 0, 0.5]]}}, "values": {"formation_energy_eV_per_atom": -0.318, "energy_above_hull_meV_per_atom": 11, "cohesive_energy_eV_per_atom": 5.17, "band_gap_eV": 0.0, "states_at_fermi_level_per_eV_per_atom": 0.34, "unenhanced_sommerfeld_coefficient_mJ_per_K2_per_mol_of_atoms": 0.81, "density_g_per_cm3": 15.64, "volume_Å3_per_atom": 13.42, "magnetic_order": "none", "formation_energy_with_spin_orbit_eV_per_atom": -0.297, "band_gap_with_spin_orbit_eV": 0.0, "states_at_fermi_level_with_spin_orbit_per_eV_per_atom": 0.34, "dimensions_of_bonding": 3, "is_polar": false, "nearest_neighbours_Å": {"Pt–Si": 2.52, "Pt–Cu": 2.55}, "neighbours": {"Pt1": "2 Si at 2.52 Å, 6 Cu (2 at 2.61, 2 at 2.69 and 2 at 2.71 Å) and 4 Pt at 2.79 Å", "Pt2": "7 Cu at 2.55 to 2.68 Å, 1 Si at 2.57 Å and 4 Pt (2 at 2.79 and 2 at 2.87 Å) [cuboctahedron]", "Cu1": "8 Pt (4 at 2.59 and 4 at 2.71 Å) and 4 Cu at 2.79 Å [cuboctahedron]", "Cu2": "8 Pt (4 at 2.62, 2 at 2.68 and 2 at 2.69 Å) and 4 Cu (2 at 2.79 and 2 at 2.85 Å) [cuboctahedron]", "Cu3": "8 Pt (2 at 2.55 and 6 at 2.61 Å), 2 Cu at 2.66 Å and 2 Si at 2.89 Å [cuboctahedron]", "Si": "8 Pt (4 at 2.52 and 4 at 2.57 Å) and 4 Cu at 2.89 Å [distorted cuboctahedron]"}, "shortest_distances_of_other_pairs_Å": {"Si–Si": 3.98}, "lowest_mixture_of_other_formulas": [{"formula": "PtCu", "space_group": "R-3m", "share_of_atoms": 0.583, "formation_energy_eV_per_atom": -0.184, "structure_is_from": "the Materials Project"}, {"formula": "Pt2Si", "space_group": "I4/mmm", "share_of_atoms": 0.25, "formation_energy_eV_per_atom": -0.769, "structure_is_from": "the Materials Project"}, {"formula": "PtCu3", "space_group": "Pm-3m", "share_of_atoms": 0.167, "formation_energy_eV_per_atom": -0.158, "structure_is_from": "the Materials Project"}], "energy_above_that_mixture_meV_per_atom": 8}, "notes_on_the_results": {"notes": ["The crystal lies 11 meV per atom above another structure of this formula, one built by analogy with a form of Pt₆Cu₅Sn, in space group Immm. That structure has a formation energy of −0.329 eV per atom and 13.4 Å³ per atom, and is listed with 12 atoms in its primitive cell. On its own mesh of k-points, that structure's gap is zero in r²SCAN.", "The relaxed crystal is itself among the listed phases, one from Alexandria.", "No lower state came from starting with parallel spins."]}, "run_times": {"relaxation_and_ground_state": ["The learned potential PET-MAD, first guess at the structure, which DFT may not use (12 atoms): 13 s on 4 vCPUs (Intel Xeon).", "Our DFT code, r²SCAN single point, 5 runs (12 atoms): from 10 s (72 k-points, spin-polarised) to 1.9 min (540 k-points) on 4 vCPUs, summing to 2.7 min.", "Our DFT code, r²SCAN relaxation (12 atoms, 240 k-points, 6 steps): 21 s on 4 vCPUs (AMD EPYC 9R45).", "Our DFT code, r²SCAN single point with band energies (12 atoms, 300 k-points, bands at 244 k-points): 1.7 min on 4 vCPUs (Intel Xeon Platinum 8259CL).", "Our DFT code, r²SCAN single point with density of states (12 atoms, 144 k-points, 1,152-point k-mesh for the density of states): 23 s on 4 vCPUs (Intel Xeon 6975P-C).", "Our DFT code, r²SCAN+SOC single point with density of states (12 atoms, 144 k-points, 1,152-point k-mesh for the density of states): 34 s on 16 vCPUs (AMD EPYC).", "Together these used 31 vCPU-minutes."]}}